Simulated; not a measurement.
{"material": "amorphous Si₀.₆Al₀.₄O₁.₈ on InAs", "family": "amorphous insulators on silicon, germanium and other cubic channels", "design": {"channel": "InAs", "host": "Si", "guest": "Al", "share": 0.4, "nitrogen": 0}, "what": "one periodic stack of amorphous Si₀.₆Al₀.₄O₁.₈ and InAs(001), with two interfaces", "formula": "Al26In48As40O129Si39", "method": "A stack is periodic, with two abrupt interfaces on InAs(001), and has no native oxide, interlayer, hydrogen or fixed charge. Both of the channel's faces end in In. The insulator has just enough extra anions to take the electrons of the faces' cut bonds. The insulator was melted and quenched between the faces by the learned potential PET-MAD, with every mass set to 25 u, under restraints that keep the channel whole, its back bonds free of anions, the anions apart and the film unpolarised. Then r²SCAN relaxed it for up to about eight steps at one k-point, with the channel's inner planes held, and lined up the two sides by the potentials at their atoms. The insulator's edges are medians over 6 cells of the glass alone, which PET-MAD quenched and r²SCAN relaxed. They are from PBE0 with 1/ε∞ of exact exchange, in one snapshot of PET-MAD's zero-point and 300 K vibrations. The channel's edges are HSE06's at r²SCAN's lattice, with the valence edge raised as spin–orbit coupling raises r²SCAN's. The code is our DFT code, but for the channel's lattice and spin–orbit shift and the glass's ε∞, which are VASP's.", "check_against_measurements": {"summary": "This method failed its check, against internal photoemission from one group on 12 channels and photoemission from seven groups on silicon. Between channels, a change in the insulator's conduction edge over the channel's valence edge was 0.68 eV off (root mean square), where 0.5 was allowed and predicting no change gives 0.70. A change of insulator was 0.69 eV off for electrons, against 0.64, and 0.87 for holes, against 0.92. Without silica, both were about twice as far off as predicting no change. Against internal photoemission, the conduction edges of insulators other than silica lay 0.5 eV too low on silicon, on average, and 0.5 eV too high on germanium. Barriers for holes were 0.7 eV too high on average, and Al₂O₃'s and HfO₂'s on silicon 0.9 to 2.3 eV too high. Nine of the alloy channels weren't compared, SiGe among them. The channel's gap, which the barrier for electrons subtracts, is unchecked, as are the density, the permittivity and the bonds.", "properties": {}}, "caveats": ["The potential feels no long-range field, and it sets where the ions near the interface end up, and so the interface's dipole. Melting eight pairs again in r²SCAN moved their mean barriers by up to 0.7 eV, and the standard errors leave that out.", "A stack has a gap if r²SCAN gives it over 0.3 eV at its one k-point. The others are averaged in, and the mean is unsound if they are the majority.", "By our own rule, a cell is partly crystallised if its cations' strongest Bragg peak is over half a perfect crystal's. Glassy ones have 0.15 to 0.4 of it, and some lie between.", "The hybrid's gaps of these glasses can miss those of real films by about 2 eV either way. Silica's is 9.9 eV against a measured 8.9 (Afanas'ev and Stesmans, 2000)."], "this_stack": {"electron_barrier_ev": 4.613, "hole_barrier_ev": 3.86, "r2scan_gap_at_one_k_point_ev": 1.219}, "mean_of_all_stacks": {"electron_barrier_ev": 5.133, "hole_barrier_ev": 3.338, "percent_with_a_gap": 90.0}, "partly_crystallised": false, "strongest_bragg_peak_of_the_cations": 0.175, "mean_atom_of_the_channel_faces": {"bonds_to_insulator_anions": 2.438, "bonds_to_insulator_cations": 0.25, "bonds_along_the_face": 0.0, "share_with_under_four_bonds": 0.0}, "largest_force_left_ev_angstrom": 0.155, "quench_ps": 13.8, "structure_from_learned_potential": {"lattice_angstrom": [[12.219, 0.0, 0.0], [0.0, 12.219, 0.0], [0.0, 0.0, 34.398]], "sites_fractional": [["In", 0.0391, 0.0574, 0.4438], ["In", 0.2613, 0.2797, 0.4328], ["In", 0.0243, 0.5079, 0.4327], ["In", 0.239, 0.7617, 0.4351], ["In", 0.5154, 0.9733, 0.4488], ["In", 0.771, 0.2941, 0.452], ["In", 0.4773, 0.4959, 0.4491], ["In", 0.7943, 0.7712, 0.4419], ["As", 0.1341, 0.3825, 0.3855], ["As", 0.3872, 0.1204, 0.4059], ["As", 0.1237, 0.9029, 0.3973], ["As", 0.3773, 0.6302, 0.3985], ["As", 0.6232, 0.3865, 0.4062], ["As", 0.868, 0.1376, 0.4046], ["As", 0.6414, 0.87, 0.3993], ["As", 0.8762, 0.6205, 0.3959], ["In", 0.9942, 0.2461, 0.3544], ["In", 0.2618, 0.0119, 0.3545], ["In", 0.0019, 0.7557, 0.3556], ["In", 0.2636, 0.5137, 0.3505], ["In", 0.5036, 0.249, 0.3579], ["In", 0.7555, 0.0057, 0.356], ["In", 0.5062, 0.7529, 0.3552], ["In", 0.7476, 0.4994, 0.3545], ["As", 0.125, 0.125, 0.3108], ["As", 0.375, 0.375, 0.3108], ["As", 0.125, 0.625, 0.3108], ["As", 0.375, 0.875, 0.3108], ["As", 0.625, 0.125, 0.3108], ["As", 0.875, 0.375, 0.3108], ["As", 0.625, 0.625, 0.3108], ["As", 0.875, 0.875, 0.3108], ["In", 0.0, 0.0, 0.2664], ["In", 0.25, 0.25, 0.2664], ["In", 0.0, 0.5, 0.2664], ["In", 0.25, 0.75, 0.2664], ["In", 0.5, 0.0, 0.2664], ["In", 0.75, 0.25, 0.2664], ["In", 0.5, 0.5, 0.2664], ["In", 0.75, 0.75, 0.2664], ["As", 0.125, 0.375, 0.222], ["As", 0.375, 0.125, 0.222], ["As", 0.125, 0.875, 0.222], ["As", 0.375, 0.625, 0.222], ["As", 0.625, 0.375, 0.222], ["As", 0.875, 0.125, 0.222], ["As", 0.625, 0.875, 0.222], ["As", 0.875, 0.625, 0.222], ["In", 0.0, 0.25, 0.1776], ["In", 0.25, 0.0, 0.1776], ["In", 0.0, 0.75, 0.1776], ["In", 0.25, 0.5, 0.1776], ["In", 0.5, 0.25, 0.1776], ["In", 0.75, 0.0, 0.1776], ["In", 0.5, 0.75, 0.1776], ["In", 0.75, 0.5, 0.1776], ["As", 0.125, 0.125, 0.1332], ["As", 0.375, 0.375, 0.1332], ["As", 0.125, 0.625, 0.1332], ["As", 0.375, 0.875, 0.1332], ["As", 0.625, 0.125, 0.1332], ["As", 0.875, 0.375, 0.1332], ["As", 0.625, 0.625, 0.1332], ["As", 0.875, 0.875, 0.1332], ["In", 0.9924, 0.0053, 0.0896], ["In", 0.2503, 0.2529, 0.089], ["In", 0.0033, 0.5002, 0.0886], ["In", 0.2421, 0.7606, 0.0904], ["In", 0.4992, 0.9935, 0.0893], ["In", 0.7473, 0.2548, 0.0924], ["In", 0.4955, 0.5061, 0.0897], ["In", 0.7512, 0.7509, 0.0874], ["As", 0.1288, 0.3798, 0.042], ["As", 0.3677, 0.1158, 0.048], ["As", 0.1228, 0.8886, 0.0463], ["As", 0.3752, 0.6413, 0.049], ["As", 0.6309, 0.383, 0.0481], ["As", 0.8766, 0.1447, 0.0479], ["As", 0.6217, 0.8719, 0.0414], ["As", 0.8953, 0.6398, 0.0423], ["In", 0.0146, 0.2461, 0.995], ["In", 0.2031, 0.0464, 0.9995], ["In", 0.0351, 0.7579, 0.9941], ["In", 0.2466, 0.5299, 0.0046], ["In", 0.5173, 0.2292, 0.0138], ["In", 0.7291, 0.0362, 0.0093], ["In", 0.4995, 0.74, 0.9962], ["In", 0.7892, 0.4811, 0.0106], ["Si", 0.0601, 0.9745, 0.6615], ["O", 0.5, 0.3047, 0.6876], ["O", 0.7905, 0.7505, 0.9535], ["Al", 0.2993, 0.0309, 0.5373], ["O", 0.0206, 0.0681, 0.9831], ["O", 0.6166, 0.7721, 0.7715], ["O", 0.1289, 0.335, 0.6051], ["Si", 0.2674, 0.1705, 0.7438], ["O", 0.4833, 0.0017, 0.6042], ["O", 0.3942, 0.1242, 0.7436], ["O", 0.2502, 0.5103, 0.6289], ["O", 0.8092, 0.111, 0.5123], ["O", 0.6712, 0.2645, 0.5075], ["Al", 0.5936, 0.3506, 0.5409], ["Si", 0.8524, 0.0961, 0.7945], ["Al", 0.1626, 0.0886, 0.5944], ["O", 0.6314, 0.1457, 0.9773], ["Si", 0.8096, 0.436, 0.562], ["O", 0.9893, 0.6203, 0.8266], ["O", 0.2596, 0.6939, 0.594], ["O", 0.1272, 0.8109, 0.5007], ["Si", 0.538, 0.9798, 0.5625], ["Si", 0.1901, 0.7738, 0.8665], ["O", 0.7798, 0.0039, 0.7721], ["O", 0.8733, 0.681, 0.762], ["O", 0.9898, 0.9982, 0.5029], ["O", 0.587, 0.1652, 0.7945], ["O", 0.0289, 0.5125, 0.6207], ["O", 0.8512, 0.5631, 0.5797], ["O", 0.1719, 0.6381, 0.8796], ["O", 0.6485, 0.0703, 0.6434], ["O", 0.2732, 0.2132, 0.6955], ["O", 0.812, 0.4849, 0.5181], ["O", 0.3957, 0.8744, 0.719], ["O", 0.1792, 0.9707, 0.5637], ["O", 0.7521, 0.8236, 0.6283], ["O", 0.5602, 0.8775, 0.6606], ["Al", 0.1221, 0.9442, 0.5169], ["O", 0.7375, 0.1098, 0.9031], ["O", 0.3322, 0.4156, 0.4645], ["Si", 0.7622, 0.8701, 0.9347], ["O", 0.2177, 0.5692, 0.8021], ["O", 0.4508, 0.0652, 0.6755], ["O", 0.8342, 0.7437, 0.8346], ["Si", 0.5361, 0.0018, 0.6477], ["O", 0.4297, 0.9692, 0.9035], ["O", 0.2634, 0.1181, 0.9056], ["Si", 0.4262, 0.3215, 0.9326], ["Si", 0.4445, 0.7784, 0.4954], ["Al", 0.8344, 0.63, 0.5268], ["O", 0.6213, 0.0882, 0.4705], ["Si", 0.7057, 0.5789, 0.6644], ["O", 0.55, 0.801, 0.8558], ["Al", 0.9188, 0.0678, 0.6018], ["O", 0.0841, 0.427, 0.8547], ["Al", 0.6805, 0.8151, 0.6728], ["O", 0.5527, 0.4681, 0.5123], ["Si", 0.5235, 0.072, 0.8196], ["Al", 0.9518, 0.732, 0.8635], ["O", 0.2877, 0.9564, 0.9631], ["O", 0.4839, 0.4321, 0.9187], ["Al", 0.5611, 0.9151, 0.8879], ["O", 0.827, 0.959, 0.9651], ["O", 0.9715, 0.0948, 0.7742], ["O", 0.6345, 0.8955, 0.9313], ["Si", 0.2076, 0.2236, 0.9246], ["Si", 0.6709, 0.2644, 0.7829], ["O", 0.1141, 0.8546, 0.6602], ["O", 0.6499, 0.4713, 0.6831], ["O", 0.8614, 0.0634, 0.8399], ["Si", 0.8358, 0.039, 0.8847], ["O", 0.092, 0.2634, 0.9064], ["Si", 0.0491, 0.1035, 0.7363], ["Si", 0.6581, 0.5053, 0.8052], ["O", 0.7432, 0.6945, 0.492], ["O", 0.8818, 0.3542, 0.9776], ["O", 0.1074, 0.2162, 0.4579], ["O", 0.601, 0.0085, 0.7273], ["O", 0.4803, 0.6456, 0.4906], ["O", 0.9513, 0.7471, 0.6935], ["O", 0.2217, 0.0256, 0.4944], ["O", 0.7952, 0.5203, 0.9471], ["Si", 0.7974, 0.6426, 0.9234], ["O", 0.3129, 0.5443, 0.9463], ["Al", 0.3969, 0.1086, 0.8894], ["Si", 0.2528, 0.6424, 0.6381], ["Si", 0.3166, 0.6568, 0.5537], ["O", 0.418, 0.124, 0.8403], ["O", 0.5962, 0.0136, 0.8529], ["O", 0.6898, 0.6538, 0.8989], ["O", 0.8966, 0.3537, 0.5798], ["O", 0.9539, 0.8109, 0.4554], ["O", 0.2259, 0.2884, 0.758], ["Si", 0.0324, 0.7336, 0.4818], ["Al", 0.6697, 0.7396, 0.5933], ["Si", 0.1359, 0.4389, 0.6343], ["O", 0.7189, 0.6848, 0.6952], ["O", 0.484, 0.6768, 0.7174], ["O", 0.027, 0.2729, 0.5253], ["Al", 0.6501, 0.1953, 0.9285], ["O", 0.4403, 0.7029, 0.7919], ["O", 0.4855, 0.9635, 0.7911], ["O", 0.1768, 0.0759, 0.75], ["Si", 0.0486, 0.3876, 0.8966], ["O", 0.0452, 0.2209, 0.7161], ["O", 0.9538, 0.9508, 0.6308], ["Al", 0.4169, 0.1934, 0.6934], ["Al", 0.6864, 0.8035, 0.5216], ["O", 0.9159, 0.6541, 0.9044], ["O", 0.1803, 0.2043, 0.9714], ["O", 0.8386, 0.1507, 0.628], ["O", 0.1443, 0.059, 0.6427], ["O", 0.9461, 0.0562, 0.9116], ["Si", 0.0406, 0.3125, 0.4826], ["O", 0.7649, 0.8759, 0.7106], ["O", 0.6868, 0.4034, 0.5739], ["O", 0.8758, 0.966, 0.5664], ["Si", 0.4462, 0.5545, 0.9338], ["Al", 0.523, 0.8247, 0.8058], ["Si", 0.5407, 0.6674, 0.7597], ["Si", 0.0427, 0.7448, 0.6619], ["Si", 0.6746, 0.1292, 0.5101], ["O", 0.5197, 0.588, 0.9713], ["O", 0.0653, 0.8153, 0.8653], ["Si", 0.8624, 0.9901, 0.5189], ["O", 0.6571, 0.3072, 0.7385], ["O", 0.705, 0.2719, 0.6663], ["O", 0.8141, 0.9054, 0.8926], ["O", 0.7779, 0.9047, 0.5009], ["Al", 0.2409, 0.4577, 0.5035], ["O", 0.8352, 0.5548, 0.6538], ["O", 0.4277, 0.8007, 0.949], ["O", 0.2823, 0.1472, 0.5706], ["O", 0.7874, 0.5364, 0.8078], ["Al", 0.8353, 0.7457, 0.7217], ["Si", 0.9204, 0.5827, 0.6196], ["O", 0.6184, 0.6649, 0.5501], ["O", 0.4802, 0.2828, 0.5578], ["Si", 0.9623, 0.9883, 0.9517], ["O", 0.3812, 0.8371, 0.46], ["O", 0.0178, 0.0089, 0.7041], ["Al", 0.2874, 0.6853, 0.7896], ["O", 0.6116, 0.8656, 0.5659], ["O", 0.5865, 0.5635, 0.837], ["O", 0.9139, 0.3798, 0.901], ["O", 0.0298, 0.1431, 0.5844], ["Al", 0.4623, 0.9884, 0.7365], ["Si", 0.3452, 0.8866, 0.9307], ["Si", 0.7301, 0.9981, 0.7288], ["O", 0.2589, 0.829, 0.9016], ["O", 0.4343, 0.9893, 0.5325], ["O", 0.3392, 0.7064, 0.6652], ["O", 0.6505, 0.3724, 0.8088], ["O", 0.4205, 0.3177, 0.9789], ["Al", 0.1182, 0.5521, 0.8353], ["O", 0.3014, 0.3171, 0.9167], ["O", 0.3673, 0.7704, 0.5338], ["O", 0.7846, 0.0919, 0.7012], ["Al", 0.1788, 0.5822, 0.9274], ["O", 0.1302, 0.4085, 0.6793], ["O", 0.0153, 0.8695, 0.9503], ["O", 0.7136, 0.3234, 0.9292], ["Al", 0.0215, 0.2894, 0.5749], ["O", 0.2473, 0.5908, 0.5217], ["O", 0.1348, 0.6536, 0.6601], ["O", 0.1076, 0.6538, 0.4528], ["O", 0.1125, 0.4273, 0.4804], ["O", 0.2549, 0.7811, 0.8263], ["O", 0.4528, 0.6336, 0.8975], ["Al", 0.5706, 0.6598, 0.872], ["O", 0.6024, 0.5506, 0.7641], ["O", 0.5618, 0.8413, 0.4942], ["O", 0.7929, 0.2143, 0.7898], ["Al", 0.3433, 0.2755, 0.5605], ["Si", 0.8657, 0.6438, 0.806], ["O", 0.4962, 0.2099, 0.9149], ["O", 0.6426, 0.6386, 0.629], ["O", 0.9308, 0.3532, 0.4589], ["Si", 0.3686, 0.7466, 0.7102], ["Si", 0.7451, 0.148, 0.6602], ["O", 0.4257, 0.5808, 0.5626], ["O", 0.9675, 0.6609, 0.5126], ["O", 0.9603, 0.7193, 0.6199], ["Al", 0.1571, 0.308, 0.7116], ["O", 0.2747, 0.7092, 0.7397], ["O", 0.0976, 0.4662, 0.9301], ["Si", 0.5264, 0.5858, 0.5321], ["O", 0.7968, 0.7575, 0.5618], ["O", 0.1449, 0.646, 0.9728], ["Si", 0.6255, 0.3424, 0.6943], ["Al", 0.8712, 0.8398, 0.6003], ["O", 0.2586, 0.3597, 0.5378], ["Si", 0.8256, 0.3875, 0.9351], ["O", 0.6244, 0.0747, 0.5489]]}, "structure_after_r2scan": {"lattice_angstrom": [[12.219, 0.0, 0.0], [0.0, 12.219, 0.0], [0.0, 0.0, 34.398]], "sites_fractional": [["In", 0.0135, 0.0475, 0.4394], ["In", 0.2551, 0.2625, 0.4333], ["In", 0.0239, 0.4899, 0.4306], ["In", 0.2277, 0.7558, 0.4372], ["In", 0.5063, 0.9562, 0.4515], ["In", 0.7582, 0.3419, 0.4692], ["In", 0.4623, 0.4909, 0.4432], ["In", 0.7853, 0.7537, 0.4413], ["As", 0.1327, 0.3664, 0.3839], ["As", 0.3854, 0.1089, 0.4069], ["As", 0.1163, 0.8955, 0.3973], ["As", 0.3657, 0.631, 0.3968], ["As", 0.6233, 0.3814, 0.4097], ["As", 0.8484, 0.1435, 0.4052], ["As", 0.6375, 0.8647, 0.4], ["As", 0.8748, 0.6083, 0.3953], ["In", 0.9833, 0.235, 0.3546], ["In", 0.2564, 0.0063, 0.3552], ["In", 0.9975, 0.7499, 0.3557], ["In", 0.2563, 0.5068, 0.3506], ["In", 0.5003, 0.2418, 0.3593], ["In", 0.755, 0.0037, 0.3571], ["In", 0.5035, 0.7506, 0.3554], ["In", 0.7411, 0.4922, 0.3548], ["As", 0.125, 0.125, 0.3108], ["As", 0.375, 0.375, 0.3108], ["As", 0.125, 0.625, 0.3108], ["As", 0.375, 0.875, 0.3108], ["As", 0.625, 0.125, 0.3108], ["As", 0.875, 0.375, 0.3108], ["As", 0.625, 0.625, 0.3108], ["As", 0.875, 0.875, 0.3108], ["In", 0.0, 0.0, 0.2664], ["In", 0.25, 0.25, 0.2664], ["In", 0.0, 0.5, 0.2664], ["In", 0.25, 0.75, 0.2664], ["In", 0.5, 0.0, 0.2664], ["In", 0.75, 0.25, 0.2664], ["In", 0.5, 0.5, 0.2664], ["In", 0.75, 0.75, 0.2664], ["As", 0.125, 0.375, 0.222], ["As", 0.375, 0.125, 0.222], ["As", 0.125, 0.875, 0.222], ["As", 0.375, 0.625, 0.222], ["As", 0.625, 0.375, 0.222], ["As", 0.875, 0.125, 0.222], ["As", 0.625, 0.875, 0.222], ["As", 0.875, 0.625, 0.222], ["In", 0.0, 0.25, 0.1776], ["In", 0.25, 0.0, 0.1776], ["In", 0.0, 0.75, 0.1776], ["In", 0.25, 0.5, 0.1776], ["In", 0.5, 0.25, 0.1776], ["In", 0.75, 0.0, 0.1776], ["In", 0.5, 0.75, 0.1776], ["In", 0.75, 0.5, 0.1776], ["As", 0.125, 0.125, 0.1332], ["As", 0.375, 0.375, 0.1332], ["As", 0.125, 0.625, 0.1332], ["As", 0.375, 0.875, 0.1332], ["As", 0.625, 0.125, 0.1332], ["As", 0.875, 0.375, 0.1332], ["As", 0.625, 0.625, 0.1332], ["As", 0.875, 0.875, 0.1332], ["In", 0.9912, 0.005, 0.089], ["In", 0.2507, 0.2516, 0.0875], ["In", 0.0045, 0.4978, 0.0875], ["In", 0.2439, 0.7586, 0.0897], ["In", 0.4991, 0.9929, 0.0887], ["In", 0.7476, 0.2544, 0.0911], ["In", 0.4958, 0.5045, 0.0892], ["In", 0.7507, 0.7507, 0.0866], ["As", 0.124, 0.3728, 0.0397], ["As", 0.363, 0.1082, 0.0465], ["As", 0.1171, 0.8814, 0.0456], ["As", 0.3746, 0.6379, 0.0475], ["As", 0.6255, 0.3778, 0.0462], ["As", 0.8745, 0.141, 0.0459], ["As", 0.6172, 0.8669, 0.0397], ["As", 0.8914, 0.6348, 0.041], ["In", 0.0101, 0.2367, 0.9908], ["In", 0.1962, 0.0345, 0.9985], ["In", 0.0284, 0.7495, 0.9926], ["In", 0.2429, 0.5254, 0.0041], ["In", 0.5128, 0.2223, 0.0121], ["In", 0.7249, 0.0315, 0.0079], ["In", 0.4977, 0.732, 0.9928], ["In", 0.7845, 0.4749, 0.0092], ["Si", 0.0525, 0.9421, 0.6599], ["O", 0.4919, 0.2707, 0.6843], ["O", 0.7775, 0.7378, 0.9519], ["Al", 0.2952, 0.0055, 0.5365], ["O", 0.0098, 0.0582, 0.98], ["O", 0.6087, 0.7453, 0.7702], ["O", 0.123, 0.3053, 0.6035], ["Si", 0.2569, 0.1386, 0.7418], ["O", 0.4732, 0.9727, 0.6034], ["O", 0.3843, 0.0946, 0.742], ["O", 0.242, 0.4799, 0.6276], ["O", 0.8016, 0.0865, 0.5128], ["O", 0.6651, 0.2466, 0.5139], ["Al", 0.5814, 0.3283, 0.5473], ["Si", 0.8422, 0.0709, 0.7918], ["Al", 0.1549, 0.0589, 0.5929], ["O", 0.624, 0.1366, 0.975], ["Si", 0.8016, 0.4069, 0.5631], ["O", 0.9805, 0.5979, 0.826], ["O", 0.2488, 0.6669, 0.594], ["O", 0.1214, 0.7905, 0.4984], ["Si", 0.5336, 0.9571, 0.5621], ["Si", 0.1799, 0.7567, 0.8636], ["O", 0.7697, 0.976, 0.7706], ["O", 0.8639, 0.648, 0.7605], ["O", 0.9819, 0.978, 0.5005], ["O", 0.5772, 0.1405, 0.7912], ["O", 0.0203, 0.4808, 0.6194], ["O", 0.8504, 0.5335, 0.576], ["O", 0.1611, 0.6224, 0.8782], ["O", 0.6358, 0.0431, 0.6427], ["O", 0.2642, 0.1825, 0.6935], ["O", 0.7991, 0.4516, 0.517], ["O", 0.3882, 0.8431, 0.7172], ["O", 0.172, 0.9452, 0.561], ["O", 0.7465, 0.7957, 0.6271], ["O", 0.5529, 0.8454, 0.6583], ["Al", 0.1165, 0.9266, 0.513], ["O", 0.7252, 0.0973, 0.9003], ["O", 0.3277, 0.4025, 0.4626], ["Si", 0.7498, 0.8578, 0.9332], ["O", 0.2111, 0.5445, 0.802], ["O", 0.4401, 0.0303, 0.6755], ["O", 0.8267, 0.7235, 0.8316], ["Si", 0.5263, 0.9704, 0.6467], ["O", 0.4186, 0.9538, 0.9011], ["O", 0.2523, 0.1095, 0.9014], ["Si", 0.4157, 0.3084, 0.9302], ["Si", 0.4389, 0.754, 0.4959], ["Al", 0.8296, 0.6069, 0.5261], ["O", 0.6078, 0.0738, 0.4735], ["Si", 0.6951, 0.5492, 0.6617], ["O", 0.5402, 0.7813, 0.8537], ["Al", 0.9118, 0.0378, 0.6001], ["O", 0.0777, 0.4069, 0.8549], ["Al", 0.6733, 0.7846, 0.6712], ["O", 0.5491, 0.4418, 0.5165], ["Si", 0.5131, 0.0486, 0.8168], ["Al", 0.9431, 0.7143, 0.861], ["O", 0.2683, 0.9486, 0.9577], ["O", 0.4739, 0.4195, 0.9169], ["Al", 0.5494, 0.8968, 0.8855], ["O", 0.8158, 0.9471, 0.9631], ["O", 0.9615, 0.066, 0.7717], ["O", 0.6209, 0.8787, 0.9297], ["Si", 0.1991, 0.2112, 0.9236], ["Si", 0.6613, 0.2398, 0.7804], ["O", 0.1061, 0.8221, 0.6589], ["O", 0.6383, 0.4416, 0.6798], ["O", 0.8503, 0.0444, 0.8376], ["Si", 0.8228, 0.0244, 0.8825], ["O", 0.0773, 0.2519, 0.9103], ["Si", 0.0392, 0.0708, 0.7339], ["Si", 0.6493, 0.4792, 0.8055], ["O", 0.7384, 0.6669, 0.491], ["O", 0.8712, 0.344, 0.976], ["O", 0.0986, 0.1984, 0.4559], ["O", 0.5928, 0.9761, 0.7248], ["O", 0.4717, 0.6199, 0.4908], ["O", 0.9415, 0.7139, 0.6919], ["O", 0.2225, 0.0036, 0.4929], ["O", 0.7845, 0.5098, 0.9456], ["Si", 0.7871, 0.631, 0.9216], ["O", 0.3038, 0.532, 0.9452], ["Al", 0.386, 0.0935, 0.8862], ["Si", 0.2444, 0.6115, 0.6375], ["Si", 0.3096, 0.6335, 0.554], ["O", 0.4074, 0.1015, 0.8369], ["O", 0.5868, 0.9934, 0.8504], ["O", 0.6811, 0.6398, 0.8962], ["O", 0.888, 0.322, 0.5788], ["O", 0.9451, 0.7902, 0.4559], ["O", 0.2132, 0.2554, 0.7561], ["Si", 0.0252, 0.7113, 0.4804], ["Al", 0.6611, 0.7162, 0.5922], ["Si", 0.1281, 0.4086, 0.6332], ["O", 0.7116, 0.6532, 0.693], ["O", 0.4768, 0.6458, 0.7167], ["O", 0.0192, 0.2521, 0.5239], ["Al", 0.6389, 0.1837, 0.9258], ["O", 0.432, 0.6778, 0.7908], ["O", 0.4767, 0.9386, 0.7886], ["O", 0.1671, 0.0431, 0.7474], ["Si", 0.0369, 0.3752, 0.897], ["O", 0.0362, 0.1866, 0.7124], ["O", 0.9474, 0.9197, 0.6286], ["Al", 0.4075, 0.1613, 0.6918], ["Al", 0.6799, 0.7768, 0.5205], ["O", 0.9063, 0.6433, 0.9032], ["O", 0.1781, 0.1904, 0.9706], ["O", 0.8278, 0.1171, 0.6259], ["O", 0.1363, 0.0267, 0.641], ["O", 0.9334, 0.0422, 0.9089], ["Si", 0.0361, 0.2948, 0.4816], ["O", 0.7566, 0.8439, 0.7095], ["O", 0.6804, 0.3841, 0.5779], ["O", 0.8708, 0.9364, 0.5645], ["Si", 0.4365, 0.5417, 0.9323], ["Al", 0.5144, 0.801, 0.8037], ["Si", 0.5328, 0.6401, 0.7592], ["Si", 0.0347, 0.7127, 0.661], ["Si", 0.6686, 0.111, 0.5119], ["O", 0.5112, 0.5769, 0.9693], ["O", 0.0553, 0.7989, 0.8616], ["Si", 0.8557, 0.9656, 0.5173], ["O", 0.6448, 0.284, 0.7365], ["O", 0.6995, 0.2421, 0.6652], ["O", 0.8001, 0.8912, 0.8908], ["O", 0.771, 0.8791, 0.4996], ["Al", 0.2385, 0.4367, 0.5027], ["O", 0.8235, 0.5235, 0.6497], ["O", 0.4082, 0.7876, 0.9489], ["O", 0.2749, 0.1207, 0.5707], ["O", 0.778, 0.5121, 0.8095], ["Al", 0.8262, 0.7135, 0.7204], ["Si", 0.9139, 0.5537, 0.6175], ["O", 0.6093, 0.6442, 0.5491], ["O", 0.4696, 0.2612, 0.565], ["Si", 0.9514, 0.9766, 0.9494], ["O", 0.3754, 0.8171, 0.4615], ["O", 0.0078, 0.9747, 0.7022], ["Al", 0.2792, 0.6599, 0.7885], ["O", 0.6085, 0.8436, 0.5649], ["O", 0.576, 0.5366, 0.8372], ["O", 0.9022, 0.3698, 0.8996], ["O", 0.0224, 0.1145, 0.5828], ["Al", 0.4534, 0.9593, 0.7336], ["Si", 0.3311, 0.8739, 0.928], ["Si", 0.7216, 0.9667, 0.7273], ["O", 0.249, 0.8142, 0.898], ["O", 0.432, 0.9669, 0.5311], ["O", 0.3323, 0.6735, 0.6643], ["O", 0.6434, 0.346, 0.8075], ["O", 0.4119, 0.3033, 0.9764], ["Al", 0.1104, 0.5317, 0.8349], ["O", 0.2897, 0.3072, 0.9152], ["O", 0.3626, 0.7467, 0.5347], ["O", 0.7764, 0.0596, 0.6993], ["Al", 0.1693, 0.5704, 0.9266], ["O", 0.1215, 0.3782, 0.6781], ["O", 0.004, 0.8576, 0.9484], ["O", 0.7025, 0.3118, 0.9271], ["Al", 0.0147, 0.2599, 0.5735], ["O", 0.2404, 0.5684, 0.5219], ["O", 0.1263, 0.6211, 0.6597], ["O", 0.1022, 0.6358, 0.4509], ["O", 0.1107, 0.4071, 0.4798], ["O", 0.2448, 0.7599, 0.8234], ["O", 0.4429, 0.6205, 0.8959], ["Al", 0.5611, 0.6401, 0.8699], ["O", 0.5959, 0.5245, 0.7642], ["O", 0.5572, 0.8138, 0.4935], ["O", 0.7836, 0.1888, 0.7854], ["Al", 0.333, 0.2506, 0.5619], ["Si", 0.8568, 0.6186, 0.8053], ["O", 0.4844, 0.1963, 0.9119], ["O", 0.633, 0.6132, 0.627], ["O", 0.9265, 0.3406, 0.4586], ["Si", 0.3613, 0.7151, 0.7092], ["Si", 0.736, 0.117, 0.6588], ["O", 0.4181, 0.5576, 0.5633], ["O", 0.9623, 0.6333, 0.5106], ["O", 0.954, 0.6884, 0.6183], ["Al", 0.1467, 0.2752, 0.7096], ["O", 0.2667, 0.6785, 0.7383], ["O", 0.0846, 0.4569, 0.9297], ["Si", 0.5183, 0.5608, 0.5325], ["O", 0.7914, 0.7287, 0.5608], ["O", 0.1388, 0.6378, 0.9716], ["Si", 0.616, 0.3125, 0.6917], ["Al", 0.8652, 0.8114, 0.5989], ["O", 0.2569, 0.3313, 0.5342], ["Si", 0.8137, 0.3768, 0.9337], ["O", 0.6191, 0.0547, 0.5509]]}, "definitions": "The barrier for holes is the channel's valence edge less the insulator's, and that for electrons is the insulator's conduction edge less the channel's. By our own rule, the glass's valence edge passes over one filled level for every 20 anions, which in oxides usually puts it 0.2 to 0.7 eV under the highest, and with nitrogen can put it further. Its conduction edge passes over up to as many empty levels that are spread over fewer than ten atoms.", "run_times": ["r²SCAN and HSE06 on the channel's crystal in our DFT code (8 atoms): 52 s on 16 vCPUs (AMD EPYC).", "melt, quench and vibrations of the glass with PET-MAD, 6 runs (112 atoms): 2,626 to 3,510 s each on 4 vCPUs (AMD EPYC).", "r²SCAN relaxation of the glass in our DFT code, 6 runs (112 atoms): 91 to 248 s each on 16 vCPUs (AMD EPYC, Intel Xeon).", "levels of the glass in our DFT code, once with HSE06 and twice with dielectric-dependent PBE0, 6 runs (112 atoms): 170 to 353 s each on 16 vCPUs (AMD EPYC, Intel Xeon).", "melt and quench of the insulator on the channel with PET-MAD, 10 runs (282 atoms): 1,444 to 2,206 s each on 16 vCPUs (AMD EPYC).", "r²SCAN relaxation of the stack in our DFT code, 10 runs (282 atoms): 277 to 1,041 s each on 16 vCPUs (AMD EPYC, Intel Xeon)."]}